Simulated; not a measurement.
{"material": "amorphous Dy₀.₆Ga₀.₄O₁.₅ on 4H-SiC", "family": "amorphous insulators on GaN and silicon carbide", "design": {"channel": "4H-SiC", "host": "Dy", "guest": "Ga", "share": 0.4, "nitrogen": 0}, "what": "band alignment of amorphous Dy₀.₆Ga₀.₄O₁.₅ on 4H-SiC(0001)", "method": "The line-up is the mean of 10 stacks in r²SCAN, and the insulator's edges are the median of 6 vibrating cells in dielectric-dependent PBE0. All were quenched with the learned potential PET-MAD. The channel's edges are HSE06's, with spin–orbit coupling. The code is our DFT code, but for the channel's lattice and spin–orbit shift and the permittivity, which are VASP's. The interfaces are abrupt, with no interlayer. A stack has a gap if r²SCAN gives it over 0.3 eV at its one k-point. The others are averaged in, and the barriers are unsound if they are the majority. The optical permittivity is from r²SCAN in VASP.", "check_against_measurements": {"summary": "Barriers for holes were compared with 18 photoemission values from three groups, mostly of simple oxides on GaN. A change of insulator within one group's values was 0.63 eV off, against 1.03 eV for predicting no change, but among the metal oxides alone it was hardly better than predicting no change. Barriers for electrons failed the same check (1.6 eV off, no better than no change), and oxynitrides, the interface's own dipole and the other properties are unchecked.", "properties": {"barrier for holes": {"bar": "missed, with an error in a change of 0.63 eV, where 0.5 was allowed and predicting no change gives 1.03", "least_change_taken_as_resolved": "0.65 eV"}}, "failed": {"barrier for electrons": "an error in a change of 1.63 eV, against a bar of 0.50 and 1.60 for predicting no change"}}, "known_limit": "Against 12 measured cases on GaN and SiC, ten of this method's conduction edges were within about 0.8 eV, as often high as low. MgO's was about 3 eV too low, and that of an oxide of Al and Ti 1.5 eV too high. So a change in the barrier for electrons between insulators was no better than predicting none. Where our DFT code holds a lanthanide's 4f shell in the core, it uses pslibrary's PAW files with an added f projector. That projector was set by agreement with VASP, so a repeat in VASP isn't wholly independent.", "caveats": ["The learned potential treated Dy as Y. DFT has Dy with its 4f shell in the core, so the edges leave out any 4f levels.", "By our own rule, a cell is partly crystallised if its cations' strongest Bragg peak is over half a perfect crystal's. Glassy ones have 0.15 to 0.4 of it, and some lie between.", "The hybrid's gaps of these glasses can miss those of real films by about 2 eV either way. Silica's is 9.9 eV against a measured 8.9 (Afanas'ev and Stesmans, 2000), and MgO's barriers on GaN are 2.3 eV for holes and 0.1 for electrons, against a measured 1.2 and 2.8 (Supardan and colleagues, 2019)."], "percent_of_stacks_with_a_gap": 100.0, "channel_gap_ev": 3.137, "values": {"electron_barrier_ev": -0.268, "hole_barrier_ev": 2.465, "insulator_gap_ev": 5.334, "density_g_cm3": 7.137, "optical_permittivity": 3.65}, "standard_errors_of_sampling": {"electron_barrier_ev": 0.103, "hole_barrier_ev": 0.105, "insulator_gap_ev": 0.059, "density_g_cm3": 0.055, "optical_permittivity": 0.021}, "partly_crystallised_but_counted_with_the_rest": {"stacks": "0 of 10", "cells_of_the_glass": "0 of 6"}, "definitions": "The barrier for holes is the channel's valence edge less the insulator's, and that for electrons is the insulator's conduction edge less the channel's. By our own rule, the glass's valence edge passes over one filled level for every 20 anions, which in oxides usually puts it 0.2 to 0.7 eV under the highest, and with nitrogen can put it further. Its conduction edge passes over up to as many empty levels that are spread over fewer than ten atoms.", "run_times": ["r²SCAN and HSE06 on the channel's crystal in our DFT code (8 atoms): 8 s on 16 vCPUs (Intel Xeon).", "melt, quench and vibrations of the glass with PET-MAD, 6 runs (105 atoms): 1,174 to 2,427 s each on 4 vCPUs (AMD EPYC, Intel Xeon).", "r²SCAN relaxation of the glass in our DFT code, 6 runs (105 atoms): 135 to 325 s each on 16 vCPUs (AMD EPYC, Intel Xeon).", "levels of the glass in our DFT code, once with HSE06 and twice with dielectric-dependent PBE0, 6 runs (105 atoms): 336 to 485 s each on 16 vCPUs (AMD EPYC, Intel Xeon).", "melt and quench of the insulator on the channel with PET-MAD, 10 runs (280 atoms): 1,109 to 2,265 s each on 16 vCPUs (AMD EPYC).", "r²SCAN relaxation of the stack in our DFT code, 10 runs (376 atoms): 251 to 474 s each on 16 vCPUs (AMD EPYC, Intel Xeon)."]}